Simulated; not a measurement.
{"material": "amorphous Si₇₄Al₁₅Ti₁₁ oxide", "family": "silicate glasses and oxynitrides", "design": {"base": "Si", "second": "Al", "second_percent": 15, "third": "Ti", "third_percent": 11, "fourth": null, "fourth_percent": 0, "nitrogen": 0}, "nominal_atomic_percent": {"Al": 5.13, "O": 65.81, "Si": 25.3, "Ti": 3.76}, "method": "One cell of this glass, which learned potentials quenched from the melt and DFT then relaxed. One cell's values scatter about the glass's. Springs kept the hot anions from pairing. So fast a quench leaves more disorder than a real glass has, and the composition may really crystallise or unmix. VASP then calculated the cells in r²SCAN+rVV10 at one k-point, without spin. A cell counts as relaxed if no force is over 0.15 eV/Å. A learned potential proposes how the ions follow a strain or a field, and directions in which it slides are pinned. That can leave one cell's modulus a fifth too high. The moduli are Voigt's averages, an upper bound. Neighbours are counted within 1.32 times the cation's usual distance to its three nearest anions, and their means are over the cations. The mean bond length averages each kind of bond's median. The formation energy is from the elements' crystals and molecules, whose runs had their own cutoff and k-meshes, with no correction. The electrons' responses are plain r²SCAN's. The spectrum is of independent electrons on a finer mesh, with the empty bands raised by HSE06's shift. Tauc's line is fitted where α is 30,000 to 100,000 per cm, and no gap is given where it ends well below the cells' lowest transitions. The index is at 633 nm, from ε∞ in a finite field, with that spectrum's dispersion.", "check_against_measurements": {"summary": "Against measurements on dense films and bulk glasses of oxides and oxynitrides, this method's mean error, and its root-mean-square error in a change, were: density 1% low and 5% (45 cases); Young's modulus 18% low and 21% (29 cases); index 1% high and 3% (34 cases); dielectric constant κ 3% low and 37% (76 cases); Tauc gap 13% low and 23% (31 cases, and 1 with no value). Over amorphous materials of all sorts, they were 1% high and 2% for 50 bond lengths, and 1% high and 13% for 53 coordination numbers. No formation energy or thermal conductivity was compared.", "properties": {"density": {"bar": "met", "least_change_taken_as_resolved": "12%"}, "Young's modulus": {"bar": "missed, with an error in a change of 21% (23% among films), against a bar of 11% and 64% for predicting no change", "least_change_taken_as_resolved": "26%"}, "refractive index": {"bar": "missed, with an error in a change of 4.1% among films, against a bar of 3.5% and 19% for predicting no change", "least_change_taken_as_resolved": "7%"}, "dielectric constant κ": {"bar": "missed, with an error in a change of 37% (45% among films), against a bar of 15% and 90% for predicting no change", "least_change_taken_as_resolved": "45%"}, "Tauc gap": {"bar": "missed, with an error in a change of 23%, against a bar of 9% and 39% for predicting no change", "least_change_taken_as_resolved": "26%"}, "mean bond length": {"bar": "missed, with an error in a change of 2.7% among films, against a bar of 2% and 22% for predicting no change", "least_change_taken_as_resolved": "4%"}, "mean coordination number": {"bar": "missed, with an error in a change of 13% (15% among films), against a bar of 10% and 69% for predicting no change", "least_change_taken_as_resolved": "17%"}}}, "atoms_in_the_cell": {"Al": 4, "O": 64, "Si": 25, "Ti": 4}, "density_g_per_cm3": 2.673, "youngs_modulus_gpa": 79.809, "mean_coordination": 4.03, "mean_bond_length_angstrom": 1.664, "formation_energy_ev_per_atom": -2.972, "static_dielectric_constant": 5.315, "refractive_index": 1.612, "tauc_gap_ev": 5.038, "bulk_modulus_gpa": 54.654, "shear_modulus_gpa": 31.755, "electronic_dielectric_constant": 2.554, "hse06_gap_between_levels_at_gamma_ev": 4.517, "failures": [], "structure_from_the_learned_potential": {"cubic_cell_side_angstrom": 10.813, "positions_angstrom": {"Al": [[7.068, 2.664, 3.746], [1.271, 5.494, 6.825], [9.686, 0.441, 10.331], [4.39, 4.339, 2.683]], "O": [[2.978, 6.128, 10.007], [6.847, 2.326, 5.461], [9.328, 10.705, 8.744], [10.09, 8.37, 7.597], [0.671, 10.228, 3.415], [8.026, 7.797, 5.215], [10.651, 1.886, 10.447], [3.46, 5.574, 3.411], [4.079, 9.21, 2.93], [5.424, 6.479, 9.686], [7.351, 8.389, 9.02], [2.371, 1.594, 4.142], [9.476, 7.545, 2.131], [7.481, 5.91, 8.347], [9.556, 5.9, 4.116], [1.137, 9.576, 9.039], [3.139, 3.265, 2.163], [4.242, 6.792, 7.349], [10.19, 2.428, 5.743], [2.716, 4.528, 7.359], [4.224, 2.722, 5.632], [10.52, 4.767, 6.32], [1.016, 4.163, 3.752], [4.441, 0.231, 4.863], [1.063, 6.529, 2.806], [4.431, 7.52, 1.071], [7.266, 6.514, 3.044], [0.132, 10.125, 0.596], [8.324, 2.591, 1.133], [4.707, 4.901, 0.885], [8.764, 5.096, 1.438], [7.011, 1.161, 2.802], [1.12, 1.507, 1.893], [5.037, 10.101, 0.579], [3.529, 0.793, 1.803], [0.483, 10.096, 6.181], [5.84, 4.135, 7.161], [7.513, 9.889, 6.63], [8.446, 3.621, 7.438], [5.903, 3.783, 3.157], [7.493, 5.351, 5.646], [4.262, 9.452, 7.88], [3.613, 0.82, 9.834], [2.811, 0.883, 6.812], [9.079, 10.124, 4.601], [0.94, 4.552, 10.432], [6.408, 9.514, 4.193], [1.793, 6.134, 5.328], [0.192, 3.13, 8.259], [10.714, 8.126, 4.525], [5.419, 1.49, 7.614], [9.542, 0.689, 2.368], [8.161, 0.19, 0.337], [9.302, 4.066, 9.963], [2.08, 8.282, 7.034], [8.729, 3.355, 3.686], [6.842, 4.177, 10.535], [7.519, 6.974, 0.291], [0.888, 6.195, 8.364], [4.454, 3.832, 9.396], [5.342, 2.136, 0.447], [0.797, 7.444, 10.638], [4.238, 8.504, 5.41], [2.548, 9.224, 0.617]], "Si": [[7.99, 6.369, 4.506], [2.548, 1.867, 2.542], [7.724, 9.394, 5.112], [3.385, 1.356, 5.35], [10.755, 3.365, 9.851], [5.641, 2.587, 6.424], [4.795, 9.567, 4.329], [0.742, 9.082, 7.477], [1.183, 9.038, 10.593], [8.12, 1.08, 1.676], [3.704, 8.25, 6.909], [5.341, 3.642, 10.7], [10.647, 9.722, 4.73], [7.0, 6.927, 9.55], [8.216, 6.579, 1.695], [10.478, 7.079, 3.341], [8.302, 3.964, 0.392], [0.204, 0.221, 2.099], [10.007, 3.366, 7.032], [1.313, 6.058, 9.883], [7.389, 4.805, 7.171], [4.403, 0.799, 0.448], [1.931, 5.554, 3.842], [4.016, 9.068, 1.334], [4.335, 6.307, 0.066]], "Ti": [[8.551, 9.318, 8.005], [4.174, 5.087, 8.033], [4.019, 0.426, 8.101], [10.186, 3.84, 4.483]]}}, "structure_relaxed_by_dft": {"cubic_cell_side_angstrom": 10.796, "positions_angstrom": {"Al": [[7.054, 2.654, 3.75], [1.257, 5.493, 6.806], [9.66, 0.425, 10.322], [4.4, 4.348, 2.677]], "O": [[2.977, 6.113, 9.968], [6.848, 2.306, 5.461], [9.317, 10.691, 8.726], [10.058, 8.355, 7.568], [0.681, 10.225, 3.406], [8.016, 7.791, 5.21], [10.628, 1.868, 10.444], [3.473, 5.58, 3.412], [4.052, 9.191, 2.929], [5.42, 6.47, 9.66], [7.331, 8.387, 8.998], [2.359, 1.62, 4.151], [9.462, 7.538, 2.128], [7.496, 5.902, 8.337], [9.552, 5.888, 4.113], [1.126, 9.555, 9.028], [3.149, 3.277, 2.161], [4.219, 6.772, 7.341], [10.184, 2.405, 5.72], [2.684, 4.505, 7.332], [4.232, 2.725, 5.629], [10.502, 4.739, 6.301], [1.031, 4.162, 3.74], [4.423, 0.234, 4.851], [1.071, 6.526, 2.789], [4.41, 7.504, 1.061], [7.256, 6.498, 3.045], [0.122, 10.107, 0.602], [8.283, 2.58, 1.115], [4.709, 4.896, 0.879], [8.752, 5.085, 1.431], [6.994, 1.151, 2.813], [1.133, 1.518, 1.887], [5.034, 10.085, 0.582], [3.545, 0.802, 1.83], [0.48, 10.095, 6.171], [5.843, 4.117, 7.164], [7.488, 9.899, 6.605], [8.441, 3.598, 7.428], [5.903, 3.779, 3.159], [7.493, 5.34, 5.649], [4.249, 9.437, 7.881], [3.583, 0.829, 9.843], [2.807, 0.896, 6.818], [9.066, 10.108, 4.571], [0.95, 4.533, 10.415], [6.394, 9.499, 4.169], [1.779, 6.141, 5.316], [0.201, 3.096, 8.246], [10.709, 8.117, 4.518], [5.412, 1.475, 7.618], [9.536, 0.723, 2.366], [8.142, 0.163, 0.355], [9.297, 4.059, 9.94], [2.067, 8.27, 7.016], [8.707, 3.353, 3.676], [6.831, 4.176, 10.491], [7.507, 6.963, 0.29], [0.873, 6.184, 8.347], [4.428, 3.823, 9.376], [5.348, 2.131, 0.446], [0.796, 7.426, 10.632], [4.235, 8.49, 5.406], [2.539, 9.228, 0.622]], "Si": [[7.986, 6.357, 4.508], [2.553, 1.881, 2.55], [7.707, 9.389, 5.091], [3.379, 1.362, 5.354], [10.745, 3.344, 9.838], [5.645, 2.572, 6.43], [4.781, 9.553, 4.32], [0.73, 9.071, 7.462], [1.176, 9.023, 10.581], [8.1, 1.075, 1.681], [3.693, 8.24, 6.903], [5.331, 3.635, 10.673], [10.636, 9.715, 4.717], [6.995, 6.922, 9.53], [8.203, 6.567, 1.694], [10.469, 7.069, 3.337], [8.286, 3.956, 0.379], [0.209, 0.236, 2.092], [10.0, 3.335, 7.019], [1.308, 6.042, 9.864], [7.388, 4.788, 7.172], [4.398, 0.802, 0.461], [1.939, 5.558, 3.833], [4.007, 9.052, 1.334], [4.33, 6.294, 0.053]], "Ti": [[8.527, 9.315, 7.976], [4.142, 5.067, 8.006], [4.001, 0.428, 8.113], [10.181, 3.818, 4.464]]}}, "run_times": ["melt and quench on the learned potential PET-MAD-S 1.6 (with VASP's single points, to correct its pressure), 6 runs (97 to 102 atoms): 5,922 to 8,909 s each on 4 vCPUs (AMD EPYC).", "r²SCAN+rVV10 relaxation in VASP, 6 runs (97 to 102 atoms): 276 to 1,656 s each on 16 vCPUs (AMD EPYC, Intel Xeon).", "r²SCAN response to a field in VASP, 4 runs (97 to 102 atoms): 1,218 to 3,539 s each on 16 vCPUs (AMD EPYC, Intel Xeon).", "r²SCAN response to a field in VASP (again, by damped steps, as the Born charges had missed their sum rule) (102 atoms): 2,314 s on 16 vCPUs (AMD EPYC).", "r²SCAN+rVV10 force constants in VASP, 4 runs (97 to 102 atoms): 697 to 1,202 s each on 16 vCPUs (AMD EPYC).", "r²SCAN+rVV10 elastic constants in VASP, 5 runs (97 to 102 atoms): 866 to 1,738 s each on 16 vCPUs (AMD EPYC, Intel Xeon).", "HSE06 levels in VASP, 4 runs (97 to 102 atoms): 119 to 188 s each on 16 vCPUs (AMD EPYC).", "r²SCAN optical spectrum in VASP, 4 runs (97 to 102 atoms): 369 to 1,292 s each on 16 vCPUs (AMD EPYC, Intel Xeon).", "r²SCAN+rVV10 elastic constants in VASP, with no result: 972 s on 16 vCPUs (AMD EPYC)."]}